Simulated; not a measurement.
{"step": "the N vacancy + H₂ → 2 H on its cations, in a cell of charge +1", "site": "a vacancy of N", "place": "3.9 Å into the Al₀.₂₅Ga₀.₇₅N from interface 1, the metal face, (0001), of Al₀.₂₅Ga₀.₇₅N under Si₃N₄", "stack": "Si₃N₄ on the polar faces of Al₀.₂₅Ga₀.₇₅N", "series": ["the reactions of one N vacancy (at N104, a vacancy of N) in a stack of Si₃N₄ on the polar faces of Al₀.₂₅Ga₀.₇₅N, by the reagent", "the step the N vacancy + H₂ → 2 H on its cations, in a cell of charge +1, at the N vacancy of Al₀.₂₅Ga₀.₇₅N in a stack of Si₃N₄ on the polar faces of Al₀.₂₅Ga₀.₇₅N, by its depth at interface 1, the metal face, (0001), of Al₀.₂₅Ga₀.₇₅N under Si₃N₄", "the N vacancy + H₂ → 2 H on its cations, in a cell of charge +1, at the vacancy that N104 leaves in a stack of Si₃N₄ on the polar faces of Al₀.₂₅Ga₀.₇₅N, and in stacks of the same bonding, by the channel's share of Al"], "model": "The clean cell has 292 atoms and is 11.5 × 11.5 Å in the plane. It repeats 12 Å of Al₀.₂₅Ga₀.₇₅N and 11 Å of amorphous Si₃N₄, with no vacuum. In the plane the Al₀.₂₅Ga₀.₇₅N has r²SCAN's lattice constant of GaN (a = 3.184 Å). About a quarter of each plane's cations are Al, at random, but its band edges are an ordered alloy's. The film is one small network of about 3.0 g/cm³, which stands in for the glass. 10% of its atoms are H, which its band edges and permittivity leave out. Interface 1 has ten Ga–N and three Al–N bonds to the film. Interface 2 has seven N–Si bonds to the film, with three threefold N atoms left unbonded to it. Both faces' bonding was chosen by counting electrons, to fill every bond and to offset the crystal's polarisation. In r²SCAN the highest filled level, which lies mostly on N in the film, is 0.5 eV over the channel's valence edge. The cell has one twofold N atom, five fourfold N atoms and one fivefold Si atom. The cell has the bonds of a model of Si₃N₄ on the polar faces of GaN. That is one of 48 networks that were annealed by switching bonds under a model of springs, with 21 H atoms on chosen sorts of site. The learned potential PET-MAD relaxed the lowest, and r²SCAN chose among eight for a low energy, a clean gap, a small field in the channel and a usual density. The cell was aged until 47 anneals and pushes with PET-MAD proposed nothing that r²SCAN put 0.01 eV lower. r²SCAN then relaxed its atoms and its period. A real interface has many local structures, and this is only one.", "method": "Plane-wave PAW DFT in our DFT code, with waves that fade out about a cutoff of 510 eV and end at 561, the one k-point (¼, ¼, ¼) and 0.01 eV of Gaussian smearing. A model of springs sketched routes for this step, with its possible partners and the sides from which they meet. A learned potential followed those, and proposed 3 routes. The meta-GGA r²SCAN took a single point at each one's top, and relaxed the ends of each, with all atoms free in a fixed lattice. It ran a climbing-image nudged elastic band of five inner images on 3 of them, and the one with about the lowest top is given, with a preference for the named bonds and for low ends. The screened hybrid HSE06 then relaxed that route's ends and band again. The values in the double range-separated hybrid HISS are single points on HSE06's structures. A charge's periodic images are removed by this study's own solution of Komsa and Pasquarello's model for layered dielectrics. A band edge is the bulk's in the same functional, lined up by the potential in its layer. Every functional's start, top and end were solved with a search for lower electronic states. This is one step at one site of one model, and another mechanism can be lower. The energies have no vibrations, tunnelling or temperature.", "known_errors": "Against 10 measured activation energies of H₂'s reaction with dangling bonds and of the H's loss, with zero-point terms, HSE06 was 0.35 eV off on average (16% of their size). That missed our marks, but beat predicting no change between like cases. The others' mean misses were: HISS 0.36 eV (17%), r²SCAN 0.39 eV (18%). At the Si and Ge of a channel, its barriers counted from H₂ in the gas were on average 0.33 eV too low (21%), and its energies to free an H atom 0.48 eV too high (18%). Some of the measured barriers count from H₂ dissolved in the oxide, which could move that first error by 0.1 eV (6%) either way. Those are all in Si, SiGe, SiC or SiO₂, and no other material's, passivant's or step's energy was checked. In 162 cases drawn at random, a wider search from another seed found a top over 0.1 eV lower in r²SCAN for 11, by up to 1.05 eV (65% of its barrier). In 124 cases, VASP's r²SCAN barrier on the same structures differed by 0.01 eV on average (0.9%).", "conventions": "The reaction energy is the end's less the start's. Each is this route's own local minimum, with the reactants or the products side by side, and their lowest form can lie well under it. Atoms keep their numbers in the clean stack, but for added ones and the site's own H, which follow those, and z runs across the layers. Each near atom is given in one periodic image, so a bond may cross the cell's edge. An IAO charge is an atom's charge in our DFT code's intrinsic atomic orbitals. This thin cell's gap is wider than the bulk's, so it can hold a carrier on atoms that it would leave in a thick layer.", "bonds_in_HSE06": {"broken": ["H293–H294"], "formed": ["Ga89–H293", "Ga108–H294", "Ga118–H293", "Ga120–H294"]}, "barrier_eV": {"HSE06": 0.18, "HISS": 0.17, "r²SCAN": 0.15}, "reverse_barrier_eV": {"HSE06": 2.32, "HISS": 2.55, "r²SCAN": 2.34}, "reaction_energy_eV": {"HSE06": -2.14, "HISS": -2.38, "r²SCAN": -2.19}, "agreement_of_the_functionals": {"spread_of_the_barrier": "0.03 eV, or 17% of HSE06's barrier", "all_give_the_reaction_energy_one_sign": true}, "paths": {"HSE06": {"distance_along_it_angstrom": [0.0, 0.59, 1.26, 1.83, 2.43, 3.01, 3.52], "uncorrected_energy_eV": [0.0, 0.08, 0.19, -0.04, -1.37, -2.02, -2.14], "lengths_angstrom": {"Ga89–H293": [2.16, 2.07, 2.05, 2.02, 1.85, 1.73, 1.73], "Ga108–H294": [3.06, 2.75, 2.45, 2.11, 1.82, 1.78, 1.84], "Ga118–H293": [2.5, 2.37, 2.01, 1.74, 1.65, 1.68, 1.7], "Ga120–H293": [2.77, 2.66, 2.71, 2.74, 2.83, 2.82, 2.97], "Ga120–H294": [2.32, 2.24, 2.19, 2.03, 1.82, 1.72, 1.66], "H293–H294": [0.76, 0.78, 0.81, 1.06, 1.6, 1.83, 1.86]}}, "r²SCAN": {"distance_along_it_angstrom": [0.0, 0.54, 1.15, 1.7, 2.25, 2.84, 3.36], "uncorrected_energy_eV": [0.0, 0.07, 0.15, -0.1, -1.34, -2.06, -2.19], "lengths_angstrom": {"Ga89–H293": [2.15, 2.05, 1.95, 1.88, 1.77, 1.71, 1.72], "Ga108–H294": [3.01, 2.73, 2.43, 2.12, 1.84, 1.77, 1.82], "Ga118–H293": [2.5, 2.37, 2.11, 1.85, 1.7, 1.67, 1.69], "Ga120–H293": [2.73, 2.65, 2.68, 2.72, 2.81, 2.81, 2.95], "Ga120–H294": [2.33, 2.23, 2.16, 2.0, 1.82, 1.71, 1.65], "H293–H294": [0.76, 0.78, 0.82, 1.06, 1.56, 1.83, 1.86]}}}, "hydrogen's_vibrations_in_r²SCAN": {"moving_atoms_with_all_others_held": ["H293", "H294"], "harmonic_modes_per_cm": {"start": [573, 725, 741, 954, 1077, 3812], "top": ["288i", 568, 808, 960, 1152, 2973], "end": [594, 751, 836, 1218, 1574, 1622]}, "zero_point_energy_to_add_eV": {"barrier": {"H": -0.088, "D": -0.062}, "reverse_barrier": {"H": -0.008, "D": -0.006}, "reaction_energy": {"H": -0.08, "D": -0.056}}}, "rates": {"about": "Estimates as (kT/h) exp(−barrier/kT), with any zero-point term above, and with no entropy or tunnelling. They are for atoms that already lie as at that end, so the supply of a reactant isn't in them. A barrier under 0.15 eV has none, nor has a path with no top between its ends, or an end that is held or that lies over a dip. The isotope ratio is from the harmonic partition functions of the modes above. An error of 0.1 eV is a factor of 18 at 125 °C, and of 6 at 400 °C.", "reverse at 125 °C": {"log10_per_second": {"HSE06": -16.3, "HISS": -19.3, "r²SCAN": -16.6}, "spread_in_decades": 3.0, "rate_over_that_with_D_for_every_moving_H": 1.1}, "reverse at 400 °C": {"log10_per_second": {"HSE06": -4.2, "HISS": -5.9, "r²SCAN": -4.3}, "spread_in_decades": 1.7, "rate_over_that_with_D_for_every_moving_H": 1.2}}, "electrons_in_HSE06": {"gap of Al₀.₂₅Ga₀.₇₅N, eV": 3.72, "start": {"iao_charges": {"H293": 0.01, "H294": 0.04, "Ga89": 0.76, "Ga108": 0.53, "Ga118": 0.74, "Ga120": 0.77}, "localised orbitals over the valence edge of Al₀.₂₅Ga₀.₇₅N": [{"eV": 0.49, "spin": "both", "filling": 1.0, "largest_shares": {"Ga108": 0.18, "H294": 0.1, "H293": 0.07, "Ga118": 0.06}}, {"eV": 3.43, "spin": "both", "filling": 0.0, "largest_shares": {"Ga120": 0.23, "H294": 0.08, "Ga89": 0.07, "N135": 0.06}}]}, "top": {"iao_charges": {"H293": -0.02, "H294": 0.06, "Ga89": 0.86, "Ga108": 0.5, "Ga118": 0.87, "Ga120": 0.6}, "localised orbitals over the valence edge of Al₀.₂₅Ga₀.₇₅N": [{"eV": 0.92, "spin": "both", "filling": 1.0, "largest_shares": {"Ga108": 0.18, "Ga120": 0.14, "H294": 0.13, "H293": 0.08}}, {"eV": 3.71, "spin": "both", "filling": 0.0, "largest_shares": {"H294": 0.13, "Ga120": 0.12, "Ga108": 0.1, "Ga89": 0.08}}]}, "end": {"iao_charges": {"H293": -0.17, "H294": -0.18, "Ga89": 0.8, "Ga108": 0.83, "Ga118": 0.79, "Ga120": 0.76}, "localised orbitals over the valence edge of Al₀.₂₅Ga₀.₇₅N": [{"eV": 3.93, "spin": "both", "filling": 0.0, "largest_shares": {"Ga108": 0.14, "H294": 0.11, "H293": 0.09, "Ga120": 0.08}}]}}, "ends_in_HSE06": {"start": [{"atom": "H293", "bonds_angstrom": {"H294": 0.759}}, {"atom": "H294", "bonds_angstrom": {"H293": 0.759}}, {"atom": "Ga89", "bonds_angstrom": {"N63": 1.906, "N73": 1.924, "N75": 1.927}, "bond_angles_degrees": [112.5, 115.4, 115.9]}, {"atom": "Ga108", "bonds_angstrom": {"N123": 1.947, "N96": 1.97, "N103": 1.993}, "bond_angles_degrees": [104.8, 106.3, 106.5]}, {"atom": "Ga118", "bonds_angstrom": {"N133": 1.875, "N101": 1.907, "N102": 1.932}, "bond_angles_degrees": [108.7, 113.4, 114.3]}, {"atom": "Ga120", "bonds_angstrom": {"N97": 1.905, "N105": 1.923, "N135": 1.934}, "bond_angles_degrees": [112.8, 115.1, 118.6]}], "end": [{"atom": "H293", "bonds_angstrom": {"Ga118": 1.705, "Ga89": 1.729}, "bond_angles_degrees": [141.6]}, {"atom": "H294", "bonds_angstrom": {"Ga120": 1.657, "Ga108": 1.838}, "bond_angles_degrees": [158.1]}, {"atom": "Ga89", "bonds_angstrom": {"H293": 1.729, "N73": 1.907, "N75": 1.917, "N63": 1.927}, "bond_angles_degrees": [88.2, 106.7, 111.2, 114.7, 116.7, 117.5]}, {"atom": "Ga108", "bonds_angstrom": {"H294": 1.838, "N123": 1.884, "N96": 1.893, "N103": 1.939}, "bond_angles_degrees": [87.1, 95.1, 111.7, 113.2, 115.4, 132.1]}, {"atom": "Ga118", "bonds_angstrom": {"H293": 1.705, "N133": 1.898, "N102": 1.906, "N101": 1.914}, "bond_angles_degrees": [96.0, 105.6, 108.9, 112.1, 116.9, 117.1]}, {"atom": "Ga120", "bonds_angstrom": {"H294": 1.657, "N97": 1.925, "N105": 1.943, "N135": 1.966}, "bond_angles_degrees": [94.0, 97.5, 111.3, 113.4, 118.9, 120.1]}]}, "near_atoms_in_HSE06_angstrom": {"start": {"H294": [-0.29, 0.56, -0.27], "H293": [-0.79, 0.93, -0.69], "Ga118": [-1.41, -0.88, 0.91], "Ga89": [0.55, -0.35, -1.81], "Ga120": [1.05, 1.77, 1.19], "Ga108": [1.74, -1.46, 0.82], "N105": [-0.36, 2.79, 0.38], "N73": [-1.26, -0.83, -2.26], "N102": [-2.67, 0.45, 0.31], "N75": [0.97, 1.47, -2.27], "N133": [-1.25, -0.76, 2.77], "Ga87": [-2.64, 0.47, -1.66], "N101": [-1.8, -2.63, 0.26], "Ga90": [-0.36, 2.77, -1.61], "Ga119": [-2.17, 2.26, 0.95], "N63": [1.88, -1.63, -2.25], "N97": [2.75, 2.06, 0.37], "Ga149": [0.51, -0.24, 3.46], "N103": [1.38, -3.34, 0.26], "Ga86": [-1.73, -2.63, -1.68], "N135": [0.97, 1.64, 3.12], "N123": [1.84, -1.48, 2.76], "N96": [3.57, -1.04, 0.22], "N74": [-2.16, 2.29, -2.22], "Ga111": [4.04, 0.7, 0.96], "Al116": [-4.41, -0.07, 0.88], "Ga58": [-1.27, -0.83, -4.21], "Ga114": [0.05, 4.6, 0.97], "Ga146": [-1.75, -2.54, 3.45], "N44": [0.51, -0.32, -4.86], "Ga48": [1.87, -1.57, -4.22], "Ga148": [1.36, -3.26, 3.36], "Al106": [3.19, 3.81, 1.02], "Ga110": [4.87, -2.33, 0.93]}, "top, those over 0.1 Å from the start": {"H294": [0.0, 0.0, 0.0], "H293": [-0.67, 0.19, -0.43], "Ga118": [-1.64, -0.89, 0.96], "Ga89": [0.5, -0.31, -2.03], "Ga120": [1.11, 1.51, 1.14], "Ga108": [1.83, -1.35, 0.9], "N105": [-0.33, 2.67, 0.37]}, "end, those over 0.1 Å from the start": {"H294": [1.24, 0.08, 0.95], "H293": [-0.06, -0.66, -0.16], "Ga118": [-1.44, -0.87, 0.81], "Ga89": [0.41, -0.35, -1.8], "Ga108": [2.0, -1.59, 0.96], "N73": [-1.35, -0.83, -2.33], "N133": [-1.19, -0.76, 2.69], "N123": [1.89, -1.53, 2.84]}}, "other_routes_in_r²SCAN": ["Its top lies 0.07 eV over the given one's.", "Its top lies 0.08 eV over the given one's."], "run_times": ["r²SCAN relaxation in our DFT code (292 atoms): 58 s on 16 vCPUs (AMD EPYC).", "r²SCAN single point with a search for lower states in our DFT code, 4 runs (292 to 293 atoms): 113 to 344 s each on 16 vCPUs (AMD EPYC, Intel Xeon).", "sketches of the reaction's routes from a model of springs: 6 s on 2 vCPUs (AMD EPYC).", "searches for saddles and their ends with a learned potential, and not DFT (293 atoms): 32 s on one shared H100.", "r²SCAN single point in our DFT code, 3 runs (293 atoms): 36 to 90 s each on 16 vCPUs (AMD EPYC, Intel Xeon).", "r²SCAN relaxation of a reaction's end in our DFT code, 6 runs (293 atoms): 63 to 250 s each on 16 vCPUs (AMD EPYC, Intel Xeon).", "r²SCAN elastic band in our DFT code, 3 runs (293 atoms): 1,233 to 3,130 s each on 16 vCPUs (AMD EPYC, Intel Xeon).", "HSE06 relaxation in our DFT code (292 atoms): 342 s on 16 vCPUs (AMD EPYC).", "HSE06 single point with a search for lower states in our DFT code (292 atoms): 37 s on one H200.", "HSE06 relaxation of a reaction's end in our DFT code (293 atoms): 1,017 s on 16 vCPUs (Intel Xeon).", "HSE06 relaxation of a reaction's end in our DFT code (293 atoms): 15 s on one H100.", "HSE06 elastic band in our DFT code (293 atoms): 2,022 s on 32 vCPUs (AMD EPYC).", "HSE06 single point with a search for lower states in our DFT code, 3 runs (293 atoms): 774 to 1,988 s each on 32 vCPUs (AMD EPYC, Intel Xeon).", "HISS single point with a search for lower states in our DFT code, 3 runs (293 atoms): 740 to 1,154 s each on 32 vCPUs (AMD EPYC, Intel Xeon).", "HISS single point with a search for lower states in our DFT code (292 atoms): 59 s on one H200.", "r²SCAN displacements of hydrogen in our DFT code, 3 runs (293 atoms): 319 to 702 s each on 16 vCPUs (AMD EPYC, Intel Xeon)."]}